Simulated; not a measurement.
{"material": "amorphous Zr₂Al₂O₇", "defect": "P in place of O", "method": "These results are calculated by density functional theory, in the hybrid HSE06 unless a key names another functional. The film is modelled by 6 periodic cells, with no surface, which were chosen from 8 for a low energy and a wide gap. First the learned potential PET-MAD-S 1.6 quenched them from the melt at about 60 K/ps, with springs to keep hot anions from pairing. r²SCAN then aged each by keeping whichever of over 100 local disturbances lowered it, and r²SCAN+rVV10 relaxed it to zero stress. Plain r²SCAN then relaxed its atoms once more. Each site is a random O atom of a cell. The film only relaxes about the defect, and isn't melted or annealed with it, so an impurity that was there during growth may be bonded otherwise. Our plane-wave PAW DFT code relaxed each charge at fixed volume and spin, first in r²SCAN (500 eV) from distorted starts and from the neighbouring charges' structures, and then in HSE06 (450 eV) from the best of those, at Γ. Spin–orbit coupling and zero-point motion are left out. Charged cells have Kumagai and Oba's correction, and vertical levels that of Gake et al., both in our own code, with the film's dielectric constants from perturbation theory in r²SCAN, at Γ in one to three of its cells.", "known_error": "In our tests, mostly on vacancies, H and main-group guests in oxides and nitrides, a site's thermodynamic level in HSE06 moved by 0.05 eV in VASP at the same structures (root mean square), by 0.2 in a cell four times as large, and by 0.2 with 60% more starts, which moved a mean of six sites by 0.1. Most hardly moved, and a few by 1 eV or more. Those starts moved HSE06's vertical levels by 0.4 eV, and formation energies in both HSE06 and r²SCAN by 0.2, apart from two sites in Si₃N₄. Where we compared them, HSE06's gaps of such cells lay from about 1.5 eV under measured ones (SiO₂ and AlN) to about 1 over (Nb₂O₅), so whether a level near an edge is in a real film's gap isn't settled.", "check_against_measurements": "In HSE06, eleven vertical levels in amorphous oxides were 0.9 eV from measured absorption, photoemission and detrapping energies (root mean square), which misses our bar of 0.6, though an absorption also has the attraction that these leave out. The error in a change was 1.2 eV, against 2.1 for predicting none. HSE06's thermodynamic levels in two silicate glasses failed against redox potentials in melts: under 80% of pairs were in order, and changes were worse than predicting none. A melt compensates each charge and these cells don't, and the errors follow the defect's charge, by about 1 eV for each unit.", "definitions": "A level is the Fermi level at which two relaxed charges are equal in energy, whatever barrier lies between them. A vertical level keeps the atoms of its first charge, and has no attraction between electron and hole. Each method's edges are its own highest filled and lowest empty levels of the same cell with nothing added. They can be tail states, and they and the film's own traps can lie on the miscoordinated atoms that a fast quench leaves. U is the level at which a charge gains an electron less that at which it loses one. It is given only at sites where every carrier is on or beside the defect, so its mean needn't be the difference of the mean levels. A carrier counts as spread if under about half of it lies in a sphere of 15 atoms' volume. So small a cell can't hold a shallow, hydrogen-like state. A state with no unpaired electron is spin-restricted. Each method has its own state of each charge, which is the lowest that it found, except that one with a spread carrier has to be 0.7 eV lower to count, and one with a carrier trapped elsewhere 0.5 eV. Charges that weren't tried can be lower, as the film itself can trap further carriers. A bond is any contact within 0.45 Å of the covalent radii's sum that no third atom bridges at over 80°. Formation energies have the Fermi level at the method's own valence edge, and exchange atoms with black P and O₂ molecules. They leave out what the glass itself gained, where undoing the defect shows a gain. An atom's spin or share is that in its Voronoi cell.", "charges_tried": ["+1", "0", "−1"], "site": "1 of 6", "place_angstrom": [3.33, 3.76, 9.31], "bonds_of_the_O_that_was_there_in_r2scan": "Al at 1.75, Zr at 2.10, Zr at 2.17 Å", "the_host_cells_atoms_by_number_of_bonds_in_r2scan": {"Al": {"4": 6, "5": 12, "6": 2}, "O": {"3": 49, "4": 20, "5": 1}, "Zr": {"5": 1, "6": 5, "7": 11, "8": 3}}, "structure_before_relaxing_made_from_the_r2scan_host": {"lattice_angstrom": [[10.687, 0.014, -0.02], [0.013, 10.925, -0.003], [-0.019, -0.003, 10.468]], "positions_angstrom": {"Al1": [6.76, 8.61, 7.38], "Al2": [6.93, 5.65, 7.02], "Al3": [1.57, 10.05, 5.78], "Al4": [-0.47, 3.11, 3.59], "Al5": [4.49, 10.68, 9.73], "Al6": [6.2, 10.56, 2.06], "Al7": [4.22, 9.47, 6.69], "Al8": [9.28, 9.75, 7.52], "Al9": [1.66, 5.19, 5.63], "Al10": [7.29, 9.53, 4.71], "Al11": [7.59, 9.87, 10.31], "Al12": [4.49, 6.7, 8.56], "Al13": [7.41, 6.09, 4.16], "Al14": [9.52, 4.32, 1.08], "Al15": [3.92, 2.64, 0.07], "Al16": [1.07, 5.98, 2.55], "Al17": [9.47, 0.79, 5.26], "Al18": [6.32, 3.26, 4.87], "Al19": [4.49, 6.58, 5.16], "Al20": [0.92, 8.93, 2.6], "O21": [3.4, 10.61, 5.44], "O22": [5.0, 8.1, 7.64], "O23": [8.96, 2.8, 2.08], "O24": [4.42, 8.3, 1.84], "O25": [9.03, 2.48, 4.87], "O26": [7.28, 6.44, 2.33], "O27": [1.85, 5.67, 0.85], "O28": [8.64, 0.37, 6.73], "O29": [8.76, 5.89, 5.44], "O30": [1.59, 9.46, 4.12], "O31": [7.3, 7.07, 8.02], "O32": [1.84, 4.18, 7.26], "O33": [-0.1, 4.56, 2.58], "O34": [3.35, 9.39, 9.82], "O35": [4.6, 3.74, 5.22], "O36": [5.9, 10.43, 0.28], "O37": [7.5, 9.87, 8.48], "O38": [0.56, 0.66, 5.73], "O39": [7.86, 1.96, 8.69], "O40": [0.34, 3.85, 5.24], "O41": [8.67, 10.65, 4.12], "O42": [4.57, 6.05, 3.49], "O43": [3.37, 0.95, -0.08], "O44": [6.15, 1.55, 5.48], "O45": [7.76, 4.23, 10.83], "O46": [3.23, 2.04, 6.56], "O47": [9.56, 6.17, 0.76], "O48": [4.72, 6.81, 10.28], "O49": [3.39, 5.73, 6.22], "O50": [5.83, 9.82, 3.61], "O51": [10.38, 10.58, 8.75], "O52": [10.85, 1.46, 3.15], "O53": [6.22, 6.38, 5.51], "O54": [2.86, 2.98, 1.46], "O55": [1.32, 1.43, 8.67], "O56": [3.83, 11.28, 2.9], "O57": [-0.14, 3.57, 10.28], "O58": [8.04, 7.96, 3.96], "O59": [2.02, 7.59, 2.29], "O60": [8.65, 0.41, 0.11], "O61": [5.28, 2.63, 3.27], "O62": [5.44, 5.22, 8.05], "O63": [10.5, 7.3, 3.24], "O64": [6.11, 9.84, 6.15], "O65": [4.06, 8.25, 5.14], "O66": [10.73, 9.19, 6.3], "O67": [0.7, 6.62, 6.08], "O68": [2.1, 5.26, 3.86], "O69": [5.67, 2.58, 10.62], "O70": [5.45, 2.52, 7.94], "O71": [8.13, 8.13, -0.07], "O72": [1.08, 8.46, 9.91], "O73": [8.28, 4.87, 8.16], "O74": [7.13, 3.94, 6.31], "O75": [0.46, 0.96, 0.63], "O76": [10.11, 9.51, 1.95], "O77": [4.85, 10.79, 8.02], "O78": [7.09, 1.13, 2.26], "O79": [2.7, 6.63, 8.82], "O80": [5.02, 4.55, 1.55], "O81": [10.09, 2.78, 7.62], "O82": [0.17, 5.92, 8.7], "O83": [8.25, 8.75, 6.21], "O84": [7.69, 9.65, 1.75], "O85": [1.99, 10.05, 1.59], "O86": [2.6, 2.41, 3.89], "O87": [2.4, 9.23, 7.21], "O88": [7.17, 4.32, 3.7], "O89": [9.74, 8.08, 8.17], "Zr90": [3.94, 3.85, 7.23], "Zr91": [2.01, 1.23, 2.18], "Zr92": [6.78, 3.53, 9.09], "Zr93": [1.47, 4.69, 9.6], "Zr94": [6.59, 0.8, 7.35], "Zr95": [9.14, 0.49, 2.08], "Zr96": [9.2, 3.98, 6.33], "Zr97": [3.71, 4.08, 3.12], "Zr98": [3.67, 9.29, 3.45], "Zr99": [9.92, 1.6, 9.38], "Zr100": [9.8, 7.68, 5.22], "Zr101": [2.82, 7.72, 0.36], "Zr102": [8.96, 6.59, 9.25], "Zr103": [1.26, 2.2, 6.86], "Zr104": [5.43, 6.49, 1.69], "Zr105": [4.16, 1.43, 4.74], "Zr106": [1.51, 10.52, 9.91], "Zr107": [8.81, 7.86, 1.89], "Zr108": [6.8, 3.1, 1.9], "Zr109": [1.06, 7.73, 7.9], "P110": [3.33, 3.76, 9.31]}}, "gap_in_hse06_ev": 5.54, "gap_in_r2scan_ev": 4.32, "levels": [{"charges": "+1/0", "above_valence_edge_in_hse06_ev": 3.93, "below_conduction_edge_in_hse06_ev": 1.62, "above_valence_edge_in_r2scan_ev": 3.0}, {"charges": "0/−1", "above_valence_edge_in_hse06_ev": 2.64, "below_conduction_edge_in_hse06_ev": 2.9, "above_valence_edge_in_r2scan_ev": 1.75}, {"charges": "+1/−1", "above_valence_edge_in_hse06_ev": 3.29, "below_conduction_edge_in_hse06_ev": 2.26, "above_valence_edge_in_r2scan_ev": 2.37}], "vertical_levels": [{"from_charge": "+1", "to_charge": "0", "above_valence_edge_in_hse06_ev": 4.93, "below_conduction_edge_in_hse06_ev": 0.61}, {"from_charge": "0", "to_charge": "+1", "above_valence_edge_in_hse06_ev": 2.89, "below_conduction_edge_in_hse06_ev": 2.65}, {"from_charge": "0", "to_charge": "−1", "above_valence_edge_in_hse06_ev": 5.07, "below_conduction_edge_in_hse06_ev": 0.47}, {"from_charge": "−1", "to_charge": "0", "above_valence_edge_in_hse06_ev": 1.41, "below_conduction_edge_in_hse06_ev": 4.13}], "u_by_charge_in_hse06_ev": {"0": -1.28}, "states_in_hse06": [{"charge": "+1", "unpaired_electrons": 0, "carriers": "on or beside the defect", "lowest_of_the_charges_tried_at_fermi_levels": "below 3.29 eV", "formation_energy_in_r2scan_ev": 5.08, "correction_included_in_hse06_ev": 0.18, "bonds_of_the_added_P": "O at 1.68, Al at 2.28, Zr at 2.53, Zr at 2.65 Å", "new_bonds_between_anions": ["O55–P110 at 1.68 Å"], "unpaired_electrons_tried_in_either_method": [0, 2], "starts": {"HSE06": 1, "r²SCAN": 17}, "largest_force_ev_per_angstrom": 0.011, "relaxed_positions_of_atoms_that_moved_over_0.15_angstrom": {"Al4": [-0.67, 3.12, 3.55], "Al9": [1.32, 5.19, 5.33], "Al12": [4.38, 6.63, 8.43], "Al14": [9.35, 4.35, 1.11], "Al15": [3.94, 2.42, 0.3], "Al19": [4.62, 6.57, 5.25], "O22": [5.04, 8.17, 7.77], "O32": [2.19, 4.23, 6.43], "O40": [0.14, 3.85, 5.11], "O43": [3.42, 0.76, 0.06], "O45": [7.61, 4.3, 10.93], "O46": [3.38, 1.94, 6.54], "O48": [4.63, 6.7, 10.26], "O49": [3.96, 5.95, 6.74], "O51": [10.57, 10.73, 8.64], "O54": [2.92, 2.82, 1.68], "O55": [1.66, 1.63, 8.61], "O56": [3.72, 11.2, 2.96], "O57": [-0.39, 3.58, 10.28], "O62": [5.56, 5.09, 8.3], "O75": [0.57, 1.07, 0.55], "O79": [2.56, 6.57, 8.89], "O81": [10.35, 2.82, 7.53], "O82": [0.03, 5.92, 8.47], "O86": [2.52, 2.34, 4.1], "Zr90": [4.14, 3.85, 7.12], "Zr91": [1.91, 1.17, 2.3], "Zr93": [1.05, 4.9, 9.79], "Zr103": [1.44, 2.35, 6.47], "P110": [2.54, 2.99, 9.05]}}, {"charge": "0", "unpaired_electrons": 1, "carriers": "on or beside the defect", "formation_energy_in_r2scan_ev": 8.08, "bonds_of_the_added_P": "O at 1.73, Al at 2.28, Zr at 2.46, Zr at 2.59 Å", "new_bonds_between_anions": ["O55–P110 at 1.73 Å"], "atoms_with_most_spin": [{"atom": "Zr93", "spin": 0.24, "from_the_added_atom_angstrom": 2.5, "bonds": "O at 1.96, O at 1.98, O at 2.10, O at 2.37, P at 2.46 Å"}, {"atom": "P110", "spin": 0.24}, {"atom": "Zr90", "spin": 0.14, "from_the_added_atom_angstrom": 2.6, "bonds": "O at 2.09, O at 2.09, O at 2.13, O at 2.15, O at 2.17, O at 2.25, P at 2.59 Å"}], "other_minima": [{"uncorrected_energy_over_this_in_hse06_ev": 0.08, "unpaired_electrons": 1}], "unpaired_electrons_tried_in_either_method": [1], "starts": {"HSE06": 2, "r²SCAN": 22}, "largest_force_ev_per_angstrom": 0.027, "relaxed_positions_of_atoms_that_moved_over_0.15_angstrom": {"Al4": [-0.63, 3.1, 3.53], "Al9": [1.32, 5.19, 5.31], "Al12": [4.39, 6.62, 8.43], "Al15": [3.94, 2.46, 0.22], "Al19": [4.61, 6.53, 5.27], "O22": [5.05, 8.16, 7.78], "O32": [2.18, 4.24, 6.44], "O35": [4.64, 3.95, 5.18], "O40": [0.15, 3.85, 5.1], "O43": [3.44, 0.77, 0.12], "O45": [7.64, 4.29, 10.92], "O46": [3.41, 1.93, 6.46], "O49": [3.94, 5.96, 6.77], "O51": [10.48, 10.68, 8.68], "O54": [2.95, 2.88, 1.62], "O55": [1.64, 1.39, 8.57], "O57": [-0.36, 3.61, 10.24], "O62": [5.6, 5.09, 8.29], "O75": [0.57, 1.07, 0.53], "O79": [2.57, 6.65, 8.89], "O81": [10.35, 2.8, 7.53], "O82": [0.08, 5.9, 8.49], "Zr93": [1.25, 4.85, 9.69], "Zr103": [1.46, 2.35, 6.51], "P110": [2.48, 2.85, 8.97]}}, {"charge": "−1", "unpaired_electrons": 0, "lowest_of_the_charges_tried_at_fermi_levels": "above 3.29 eV", "formation_energy_in_r2scan_ev": 9.82, "correction_included_in_hse06_ev": 0.02, "bonds_of_the_added_P": "Al at 2.20, Zr at 2.41, Zr at 2.47, Zr at 2.73 Å", "unpaired_electrons_tried_in_either_method": [0], "starts": {"HSE06": 1, "r²SCAN": 12}, "largest_force_ev_per_angstrom": 0.023, "relaxed_positions_of_atoms_that_moved_over_0.15_angstrom": {"Al2": [7.16, 5.69, 6.99], "Al4": [-0.59, 3.04, 3.48], "Al6": [5.85, 10.36, 2.02], "Al9": [1.32, 5.12, 5.31], "Al12": [4.49, 6.58, 8.45], "Al14": [9.23, 4.32, 1.13], "Al17": [9.61, 0.6, 5.33], "Al19": [4.6, 6.44, 5.27], "O22": [5.06, 8.18, 7.85], "O23": [8.74, 2.77, 2.16], "O24": [4.56, 8.48, 1.67], "O25": [9.13, 2.3, 4.88], "O27": [1.82, 5.79, 0.94], "O29": [8.74, 5.89, 5.67], "O32": [2.19, 4.02, 6.26], "O33": [-0.13, 4.48, 2.39], "O35": [4.73, 4.45, 4.98], "O38": [0.73, 0.8, 5.59], "O40": [-0.07, 4.13, 4.94], "O42": [4.48, 6.72, 3.49], "O43": [3.42, 0.82, 0.1], "O45": [7.51, 4.31, 10.98], "O46": [3.69, 2.06, 6.16], "O47": [9.54, 6.1, 0.63], "O49": [3.81, 6.0, 6.81], "O52": [10.79, 1.44, 2.86], "O53": [6.35, 6.47, 5.54], "O55": [2.02, 0.62, 8.11], "O56": [4.01, 10.95, 2.69], "O57": [-0.6, 3.47, 10.29], "O61": [5.26, 2.64, 3.45], "O62": [5.7, 5.17, 8.14], "O65": [4.11, 8.16, 5.39], "O66": [10.48, 9.56, 5.9], "O67": [0.82, 6.68, 5.94], "O71": [8.43, 8.26, -0.12], "O72": [1.04, 8.35, 9.81], "O75": [0.71, 1.14, 0.18], "O76": [10.01, 9.55, 2.12], "O78": [6.83, 1.01, 2.23], "O79": [2.75, 6.68, 9.0], "O80": [4.95, 4.59, 1.9], "O81": [10.44, 2.67, 7.56], "O82": [0.19, 5.79, 8.61], "O84": [7.54, 9.55, 1.76], "O85": [1.79, 10.02, 1.39], "O86": [2.75, 2.05, 3.76], "O87": [2.26, 9.06, 7.09], "O89": [9.95, 8.02, 7.78], "Zr90": [4.22, 3.91, 6.96], "Zr91": [2.06, 1.04, 2.01], "Zr93": [0.97, 4.7, 10.02], "Zr95": [8.87, 0.46, 2.24], "Zr96": [9.23, 3.75, 6.36], "Zr97": [3.56, 3.87, 3.18], "Zr98": [3.74, 8.85, 3.57], "Zr102": [9.07, 6.72, 9.12], "Zr103": [1.73, 2.05, 6.86], "Zr105": [4.43, 1.0, 4.56], "Zr106": [1.49, 10.43, 9.68], "Zr108": [6.64, 3.04, 1.95], "Zr109": [1.34, 7.47, 7.88], "P110": [2.76, 3.52, 8.91]}}]}